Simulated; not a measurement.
{"formula": "Tl2SiSe3", "space_group": "P-1", "property": "band gap", "method": {"name": "HSE06, without phonons or spin–orbit coupling, but for the values that name the coupling", "program": "dft", "known_error": "In our tests on 150 semiconductors to which it gave 1 to 4 eV, HSE06 missed the measured gap by 0.3 eV on average, and was up to about 1 eV too narrow in ionic ones."}, "notes": ["HSE06's band edges were sought on its k-mesh, at points where the ground state's bands lie at or near their edges, and where its own levels pointed to a narrower gap. So a place that symmetry doesn't fix is usually taken from those bands, and is only rough.", "The change that spin–orbit coupling makes to the gap is from HSE06 made self-consistent with it.", "In our tests on 16 gaps under 4 eV, HSE06 with the coupling was 0.2 eV narrower than measured on average, and it can be 1 eV narrower in an ionic crystal.", "Coordinates of k are in the reciprocal axes of the conventional cell."], "values": {"band_gap_eV": 2.04, "gap_type": "indirect", "valence_top_at": "near k = (0.59, −0.43, 0.03)", "conduction_bottom_at": "near k = (0.23, 0.04, −0.53)", "least_direct_gap_eV": 2.21, "least_direct_gap_at": "zone-boundary point k = (0.5, −0.5, 0)", "band_gap_with_spin_orbit_eV": 1.96, "least_direct_gap_with_spin_orbit_eV": 2.05}, "measured": ["Measured on Tl2SiSe3 (phase not stated): band gap 2.1 eV."], "structure": {"cell": {"a": 6.802, "b": 6.878, "c": 8.693, "alpha": 111.47, "beta": 91.04, "gamma": 112.92}, "sites": [["Tl", "2i", 0.0598, 0.3888, 0.1686], ["Tl", "2i", 0.3216, 0.2461, 0.6048], ["Si", "2i", 0.4537, 0.0681, 0.1814], ["Se", "2i", 0.1145, 0.984, 0.2299], ["Se", "2i", 0.2849, 0.7407, 0.59], ["Se", "2i", 0.4733, 0.7358, 0.9947]], "relaxed_in": "r²SCAN+rVV10", "starting_structure": "a calculated one from the Materials Project"}, "ground_state": {"method": "r²SCAN+rVV10", "program": "dft", "energy_above_hull_meV_per_atom": 0, "band_gap_eV": 1.73, "band_gap_with_spin_orbit_eV": 1.65, "magnetic_order": "none"}, "run_times": {"this_property": ["HSE06 single point with band energies, 2 runs (12 atoms): 11 s (12 k-points, bands at 3 k-points) and 70 s (36 k-points, bands at 11 k-points) on 16 vCPUs.", "HSE06+SOC single point with band energies (12 atoms, 12 k-points, bands at 3 k-points): 63 s on 32 vCPUs (AMD EPYC).", "Together these used 55 vCPU-minutes."]}}